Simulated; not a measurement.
{"formula": "Ba5Mg", "space_group": "Cmmm", "property": "relaxed structure and formation energy", "method": {"name": "r²SCAN", "program": "dft", "known_error": "On alloys and other crystals with few anions or none in our tests, it missed measured formation enthalpies by 0.05 eV per atom and volumes by 1.5% on average. Its competing phases and elements may have used any of our builds. Put on one zero, their energies agreed within 0.13 meV per atom in nine of ten, but about one magnetic run in fifty ended in another state."}, "notes": ["A learned potential took the relaxation's first steps, and DFT finished it. No distortion of lower symmetry was looked for, except any that an order of spins or orbitals brings, so the crystal may be unstable against one.", "The hull is built from a list of measured and predicted phases of these elements, in the same method. Most of those were relaxed by a learned potential and then loosely by DFT, which in a few left the potential's cell as it was.", "The states at the Fermi level are averaged over about 0.1 eV.", "A label such as Ba1 counts that element's sites, in the structure's order.", "The formation energy is relative to bcc Ba and hcp Mg."], "caution": "Some of these results are doubtful; see the notes after them.", "structure": {"cell": {"a": 4.977, "b": 20.17, "c": 6.713}, "sites": [["Ba", "2a", 0, 0, 0], ["Ba", "4i", 0, 0.3333, 0], ["Ba", "4j", 0, 0.1481, 0.5], ["Mg", "2c", 0.5, 0, 0.5]], "relaxed_in": "r²SCAN", "before_relaxation": {"source": "a calculated one from the Alexandria database", "space_group": "Cmmm", "cell": {"a": 4.96, "b": 20.02, "c": 6.652}, "sites": [["Ba", "2a", 0, 0, 0], ["Ba", "4i", 0, 0.3312, 0], ["Ba", "4j", 0, 0.149, 0.5], ["Mg", "2c", 0.5, 0, 0.5]]}}, "values": {"formation_energy_eV_per_atom": 0.018, "energy_above_hull_meV_per_atom": 42, "cohesive_energy_eV_per_atom": 1.96, "band_gap_eV": 0.0, "states_at_fermi_level_per_eV_per_atom": 0.84, "unenhanced_sommerfeld_coefficient_mJ_per_K2_per_mol_of_atoms": 1.99, "density_g_per_cm3": 3.5, "volume_Å3_per_atom": 56.16, "magnetic_order": "antiferromagnetic", "kind_of_order_is_decided_in_this_method": true, "net_moment_μB_per_formula_unit": 0.0, "dimensions_of_bonding": 3, "is_polar": false, "nearest_neighbours_Å": {"Ba–Mg": 3.89, "Ba–Ba": 4.18}, "neighbours": {"Ba1": "4 Mg at 4.18 Å and 8 Ba (4 at 4.18 and 4 at 4.49 Å)", "Ba2": "12 Ba (8 at 4.18 to 4.20 and 4 at 4.98 to 5.02 Å) and 2 Mg at 4.75 Å", "Ba3": "2 Mg at 3.89 Å and 12 Ba at 4.20 to 5.02 Å", "Mg": "8 Ba (4 at 3.89 and 4 at 4.18 Å)"}, "lowest_mixture_of_other_formulas": [{"formula": "Ba", "share_of_atoms": 0.75}, {"formula": "BaMg2", "space_group": "P6_3/mmc", "share_of_atoms": 0.25, "formation_energy_eV_per_atom": -0.097, "structure_is_from": "the Materials Project"}], "energy_above_that_mixture_meV_per_atom": 42}, "notes_on_the_results": {"notes": ["Another structure of this formula, one from Alexandria in space group P4/mmm, lies 34 meV per atom below the crystal. That structure has a formation energy of −0.016 eV per atom and 58.5 Å³ per atom, and is listed with 6 atoms in its primitive cell. On its own mesh of k-points, that structure's gap is zero in r²SCAN.", "DFT often gives a metal weak moments that the real one lacks, so this one's may not be real."]}, "run_times": {"relaxation_and_ground_state": ["The learned potential PET-MAD, first guess at the structure, which DFT may not use (6 atoms): 10 s on 4 vCPUs (AMD EPYC).", "r²SCAN single point, 5 runs (6 atoms): from 16 s (144 k-points, light settings) to 47 s (160 k-points, spin-polarised, light settings) on 4 vCPUs, summing to 2.6 min.", "r²SCAN single point, 5 runs (12 atoms, spin-polarised, light settings): from 9 s (72 k-points) to 33 s (96 k-points) on 16 vCPUs, summing to 1.8 min.", "r²SCAN relaxation, 4 runs (spin-polarised): from 23 s (12 atoms, 140 k-points, 2 steps) to 99 s (6 atoms, 288 k-points, 5 steps) on 16 vCPUs, summing to 3.3 min.", "r²SCAN single point with band energies (12 atoms, 140 k-points, bands at 102 k-points, spin-polarised): 65 s on 16 vCPUs (Intel Xeon).", "Together these used 1.8 vCPU-hours."]}}